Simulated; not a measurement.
{"formula": "Pd8CuP2", "space_group": "C2/m", "property": "electric field gradients and quadrupole couplings", "method": {"name": "r²SCAN", "program": "dft", "known_error": "In our tests on 74 crystals, 83 quadrupole couplings of various elements lay typically 10% from the measured ones, and within 25% four times in five, though small ones can be far off."}, "notes": ["The gradients are for atoms at rest. Vzz is the tensor's principal value of largest size. A coupling is the size of eQVzz/h, for the isotope's tabulated quadrupole moment Q (Stone, IAEA, INDC(NDS)-0833, 2021). A site's number counts its element's sites in the structure's order."], "caution": "Some of these results are doubtful; see the notes after them.", "structure": {"cell": {"a": 7.23, "b": 10.6, "c": 4.349, "beta": 105.17}, "sites": [["Pd", "4g", 0, 0.2429, 0], ["Pd", "4i", 0.3767, 0, 0.1855], ["Pd", "8j", 0.1957, 0.1284, 0.5905], ["Cu", "2a", 0, 0, 0], ["P", "4h", 0, 0.3219, 0.5]], "relaxed_in": "r²SCAN", "starting_structure": "a calculated one from the Alexandria database"}, "values": {"sites": {"Pd1": {"Vzz_1e21_V_per_m2": null}, "Pd2": {"Vzz_1e21_V_per_m2": null}, "Pd3": {"Vzz_1e21_V_per_m2": null}, "Cu": {"Vzz_1e21_V_per_m2": 0.41, "asymmetry": 0.51, "Vzz_axis": "at 90° to its shortest bond (to Pd)", "isotope": "63Cu", "quadrupole_coupling_size_MHz": 2.19, "highest_NQR_line_MHz": 1.14}, "P": {"Vzz_1e21_V_per_m2": -1.57, "asymmetry": 0.88}}}, "ground_state": {"method": "r²SCAN", "program": "dft", "energy_above_hull_meV_per_atom": 26, "magnetic_order": "none"}, "notes_on_the_results": {"notes": ["In 10²¹ V/m², Vzz comes out as +3.07 (asymmetry 0.82) at Pd1, +6.45 (asymmetry 0.98) at Pd2 and +3.67 (asymmetry 0.76) at Pd3. That isn't given as a value, since it's what is left of large parts that cancel, on which our codes have disagreed.", "At Cu, a coarser mesh of k-points changes the gradient by 14%.", "By Löwdin's projections, Cu's d orbitals hold 9.79 electrons, and dxy + dx²−y² − (dxz + dyz)/2 − dz² is +0.01, with z along the axis of Vzz. These counts move charge from anions to cations, so they compare only between sites with like neighbours, and to about 0.03 electron. A positive imbalance makes Vzz more positive, but uneven p orbitals, which aren't counted, often outweigh it.", "At P, a coarser mesh of k-points may change the gradient by up to a quarter, or by 0.04 × 10²¹ V/m² where it is small.", "Where the asymmetry is near 1, Vzz's sign and axis say little."]}, "run_times": {"this_property": ["r²SCAN single point with electric field gradients, 2 runs (11 atoms): 18 s (588 k-points) and 33 s (1,296 k-points) on 16 vCPUs (Intel Xeon).", "r²SCAN single point (11 atoms, 588 k-points): 20 s on 16 vCPUs (AMD EPYC).", "Together these used 19 vCPU-minutes."]}}